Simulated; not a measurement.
{"formula": "Ni4RhPt4", "space_group": "I4/mmm", "property": "electric field gradients and quadrupole couplings", "method": {"name": "r²SCAN", "program": "our DFT code", "known_error": "These runs use our DFT code's usual PAW data, as the ground state did."}, "notes": ["The gradients are for atoms at rest. Vzz is the tensor's principal value of largest size. A coupling is the size of eQVzz/h, for the isotope's tabulated quadrupole moment Q (Stone, IAEA, INDC(NDS)-0833, 2021).", "Spin–orbit coupling is left out, which can move the gradients at and beside Pt. In our tests it moved some heavy elements' by next to nothing, and Bi's in Bi₂Se₃ by over half.", "We haven't compared a gradient at Pt with measurement, so the known error doesn't cover it.", "The gradients are those of the magnetic state, whose order, uneven filling of the orbitals or slight distortion can give a site a gradient or an asymmetry that the structure's symmetry forbids. Where it makes a site's atoms differ, the largest is given. An NQR line leaves out the hyperfine field of that order, which would split it.", "The remaining notes are on the crystal's structure and ground state.", "The magnetic orders were compared without spin–orbit coupling, which is strong on Rh, and can change which is lowest.", "r²SCAN can give a metal moments that are too large, or that the real one lacks, and can choose the wrong order."], "caution": "Some of these results are doubtful; see the notes after them.", "structure": {"cell": {"a": 8.03, "c": 3.708}, "sites": [["Ni", "8h", 0.3361, 0.3361, 0], ["Rh", "2a", 0, 0, 0], ["Pt", "8i", 0.324, 0, 0]], "relaxed_in": "r²SCAN", "starting_structure": "a calculated one from the Alexandria database"}, "values": {"sites": {"Ni": {"Vzz_1e21_V_per_m2": 1.21, "asymmetry": 0.78, "isotope": "61Ni", "quadrupole_coupling_size_MHz": 4.76, "highest_NQR_line_MHz": 2.61}, "Rh": {"Vzz_1e21_V_per_m2": 6.56, "asymmetry": 0.0}, "Pt": {"Vzz_1e21_V_per_m2": 2.24, "asymmetry": 0.04, "Vzz_axis": "at right angles to c (towards a neighbouring Ni)"}}}, "ground_state": {"method": "r²SCAN", "program": "our DFT code", "energy_above_hull_meV_per_atom": 42, "magnetic_order": "ferromagnetic"}, "notes_on_the_results": {"notes": ["Among the atoms of Pt, Vzz lies along 2 different directions.", "By Löwdin's projections in our DFT code, Pt's d orbitals hold 9.02 electrons, and dxy + dx²−y² − (dxz + dyz)/2 − dz² is −0.03, with z along the axis of Vzz. These counts move charge from anions to cations, so they compare only between sites with like neighbours, and to about 0.03 electron. A positive imbalance makes Vzz more positive, but uneven p orbitals, which aren't counted, often outweigh it.", "The gradient at Pt is what is left of large parts that cancel.", "The gradient at Ni is less sure than the known error says. In our repeats of gradients over 0.3 × 10²¹ V/m² that passed our other checks, our DFT code's and VASP's sizes differed by over a quarter at 17 of 48 sites of Ni, against 4% of the sites of most other elements.", "At Ni and Rh, a coarser mesh of k-points may change the gradient by up to a quarter, or by 0.04 × 10²¹ V/m² where it is small."]}, "run_times": {"this_property": ["Our DFT code, r²SCAN single point with electric field gradients, 3 runs (9 atoms, 3,993 k-points, spin-polarised): 2.0 to 2.2 min each on 16 vCPUs (Intel Xeon), summing to 6.1 min.", "Our DFT code, r²SCAN search for the lowest filling of the orbitals with electric field gradients (9 atoms, 3,993 k-points, spin-polarised): 78 s on 16 vCPUs (Intel Xeon).", "Our DFT code, r²SCAN single point with electric field gradients on a coarser k-mesh as a check, 3 runs (9 atoms, 1,536 k-points, spin-polarised): 86 s to 2.2 min each on 4 vCPUs (Intel Xeon), summing to 5.5 min.", "Our DFT code, r²SCAN search for the lowest filling of the orbitals with electric field gradients on a coarser k-mesh as a check (9 atoms, 1,536 k-points, spin-polarised): 3.1 min on 4 vCPUs (Intel Xeon).", "Our DFT code, r²SCAN single point (9 atoms, 1,080 k-points, spin-polarised): 37 s on 16 vCPUs (AMD EPYC).", "Together these used 2.7 vCPU-hours."]}}